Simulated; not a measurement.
{"formula": "SrFePuO6", "space_group": "P-31c", "property": "Bader charges", "method": {"name": "r²SCAN+U (U = 2.5 eV on Fe and 1 eV on Pu), with Bader's analysis of the density", "program": "our DFT code", "known_error": "In our tests on over 100 crystals, our DFT code's and VASP's mean charges of an element differed by 0.01 e in the median, and by about 0.3 e at most, in perchlorates, where our DFT code's match a calculation with all the electrons."}, "notes": ["A Bader charge is not an oxidation state: in a salt it's usually smaller, and in an alloy it also counts how the atoms share the space.", "Our own script averages the atoms' charges, and gives any maximum of the density on a bond between two like atoms of a non-metal or metalloid to those atoms.", "The values leave out spin–orbit coupling.", "The remaining notes are on the crystal's structure and ground state.", "In our tests on oxides, the gap in r²SCAN with a U missed measured ones by 0.5 eV on average, and was about as often too wide as too narrow.", "With spin–orbit coupling a gap in r²SCAN+U is usually too narrow, so it needn't be nearer the real one than the gap without.", "r²SCAN+U can choose the wrong magnetic order, or give one to a crystal that really has none."], "caution": "The crystal's structure or ground state is in some doubt; see the notes after the results.", "structure": {"cell": {"a": 5.336, "c": 10.714}, "sites": [["Sr", "2b", 0, 0, 0], ["Fe", "2c", "1/3", "2/3", 0.25], ["Pu", "2d", "2/3", "1/3", 0.25], ["O", "12i", 0.004, 0.3709, 0.648]], "relaxed_in": "r²SCAN+U (U = 2.5 eV on Fe and 1 eV on Pu)", "starting_structure": "a calculated one from the Alexandria database"}, "values": {"mean_charges_e": {"Sr": 1.71, "Fe": 1.92, "Pu": 2.75, "O": -1.06}, "mean_basin_volumes_Å3": {"Sr": 17.7, "Fe": 7.8, "Pu": 13.1, "O": 15.6}}, "ground_state": {"method": "r²SCAN+U", "program": "our DFT code", "energy_above_hull_meV_per_atom": 101, "magnetic_order": "ferromagnetic", "kind_of_order_is_decided_in_this_method": false}, "notes_on_the_results": {"notes": ["The remaining notes are on the crystal's structure and ground state.", "The ground state's moments on plutonium are the spins alone, without the orbital moments that spin–orbit coupling brings. The real moments on plutonium, and their order, may be quite different, or they may vanish.", "The magnetic order is undecided, since the lowest states are too close to rank with confidence."]}, "run_times": {"this_property": ["Our DFT code, r²SCAN+U single point with Bader charges (18 atoms, 196 k-points, spin-polarised): 20 s on 16 vCPUs (AMD EPYC)."]}}